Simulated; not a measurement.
{"formula": "LaYZn2As2O2", "space_group": "P4mm", "property": "doping limits", "method": {"name": "r²SCAN supercells of the charged native defects, at one k-point, corrected for their size, and set against HSE06's band edges", "program": "VASP 6.6.1, with our DFT code for the band edges and the permittivity, and pydefect 0.10.1 for the correction", "known_error": "Where two crystals' limits differed by 0.75 eV or more, the one with the lower value had reached the higher measured carrier density in 26 of 26 p-type pairs, mostly against three oxides, and 36 of 47 n-type ones, and in wide gaps the limits can be too hopeful by 0.7 eV or more."}, "notes": ["A limit is the Fermi level at which the first of these native defects costs nothing, and says nothing of whether a dopant dissolves or is shallow.", "The remaining notes are on the crystal's structure and ground state.", "The gap in r²SCAN is typically 20 to 30% too narrow, by our tests."], "caution": "Some of these results are doubtful; see the notes after them.", "values": {"host_band_gap_eV": 1.57, "p_type_limit_above_valence_band_eV": -0.44, "n_type_limit_below_conduction_band_eV": 0.54, "growth_for_these_limits": "the best for each doping"}, "structure": {"cell": {"a": 4.014, "c": 9.005}, "sites": [["La", "1a", 0, 0, 0], ["Y", "1b", 0.5, 0.5, 0.2555], ["Zn", "2c", 0.5, 0, 0.6294], ["As", "1a", 0, 0, 0.456], ["As", "1b", 0.5, 0.5, 0.8042], ["O", "2c", 0.5, 0, 0.1415]], "relaxed_in": "r²SCAN", "starting_structure": "a calculated one from the Open Quantum Materials Database"}, "ground_state": {"method": "r²SCAN", "program": "our DFT code", "energy_above_hull_meV_per_atom": 10, "magnetic_order": "none"}, "notes_on_the_results": {"notes": ["The limits are from vacancies of La, Y, Zn, As and O; interstitial La, Y, Zn, As and O; the antisites O on As, O on La, O on Y, O on Zn, As on La, As on Y, As on Zn, La on O, La on As, La on Zn, Y on O, Y on As, Y on Zn, Zn on O, Zn on As, As on O, Zn on La and Zn on Y. Net charges are in brackets, with any spin. With its electrons paired, each is taken at its usual charges, or, if it has none, at growing charges of both signs, up to one that is too great for it, and beyond 4 only as far as its ions' full charges lead. Unpaired electrons are tried where one of those states has a level for them. A listed state needn't be the defect's stable one anywhere in the gap, and at a high charge may include carriers that the host traps beside it. The supercell has 64 atoms, and its images lie 11.4 Å apart. There, at one mean-value k-point, away from Γ, VASP relaxed 236 defect structures with PBEsol, and then, with r²SCAN, each defect's best at each charge that it held. A relaxation stops, often at its first step in the second functional, once it is predicted to gain under 4 meV more in the first or 8 meV in the second, and that gain is counted. One that runs out of steps may have up to 50 meV left. The size correction (after Kumagai and Oba) uses a static permittivity of 19 to 28 by axis.", "Aligned by the mean electrostatic potential, HSE06's valence-band top lies 0.22 eV below r²SCAN's, and its conduction-band bottom 0.21 eV above r²SCAN's, whose gap is 1.14 eV with the supercell's settings. The chemical potentials are bounded by the crystal's competing phases, calculated in our DFT code with r²SCAN at 0 K, and by O₂ at 1000 K and 1 bar, with free energies from CODATA and the NIST-JANAF tables. Any lower form of its own formula is ignored. These energies put the crystal 10 meV per atom above its competing phases of other formulas, which is within the functional's error, so it is taken as level with them, which narrows the chemical potentials' range or fixes them.", "p-type limit: −0.44 eV, counted from the valence-band top into the gap, and so inside the band. Only with the Fermi level there would the O vacancy (2+) cost nothing. This is with chemical potentials, counted from the elements at 0 K, of −3.95 eV for La, −3.75 eV for Y, −0.22 eV for Zn, −0.23 eV for As and −3.95 eV for O, in equilibrium with solid LaZnAsO from the Materials Project, solid YZnAsO from the Materials Project, solid Zn₃As₂ from the Materials Project, solid ZnAs₂ from the Materials Project and solid Y₂O₃ from the Materials Project.", "In that growth, with the Fermi level at the valence-band top, the formation energies, in the order in which the donors would pin it, are 0.87 eV for the O vacancy (2+), 1.92 eV for Zn on As (3+), 1.89 eV for Zn on As (2+, spin 1/2), 3.91 eV for Y on As (4+), 1.01 eV for the As vacancy (+), 2.04 eV for interstitial Zn (2+), 4.61 eV for La on As (4+), 5.78 eV for Y on O (5+), 3.62 eV for interstitial As (3+), 6.63 eV for La on O (5+), 1.33 eV for the O vacancy (+, spin 1/2), 4.14 eV for Y on As (3+, spin 1/2), 2.78 eV for Zn on O (2+), 4.23 eV for interstitial Y (3+), 5.83 eV for Y on O (4+, spin 1/2), 5.01 eV for La on As (3+, spin 1/2), 5.15 eV for interstitial La (3+), 7.01 eV for La on O (4+, spin 1/2), 1.81 eV for As on Zn (+), 1.99 eV for O on As (+), 2.01 eV for Zn on As (+), 2.13 eV for Y on Zn (+), 6.45 eV for Y on O (3+), 4.54 eV for Y on As (2+), 2.57 eV for interstitial Zn (+, spin 1/2), 7.76 eV for La on O (3+), 5.59 eV for La on As (2+, spin 1), 5.75 eV for O on Zn (2+), 3.00 eV for interstitial As (+), 3.66 eV for La on Zn (+), 7.38 eV for Y on O (2+, spin 1/2), 8.77 eV for La on O (2+, spin 1/2), 5.33 eV for Y on As (+, spin 1/2), 6.33 eV for La on As (+, spin 1/2), 8.33 eV for Y on O (+) and 9.83 eV for La on O (+, spin 1). Where a defect costs more at a greater charge, by these energies it never takes that charge with the Fermi level in the gap. Around the O vacancy (2+), its 2 nearest Y (at first 2.25 Å away) move about 0.35 Å outwards, and its 2 nearest La (at first 2.38 Å away) move about 0.15 Å outwards.", "n-type limit: 0.54 eV, counted from the conduction-band bottom into the gap. With the Fermi level there, the Zn vacancy (2−) costs nothing. This is with chemical potentials, counted from the elements at 0 K, of −3.62 eV for La, −3.42 eV for Y, 0.00 eV for Zn, −0.55 eV for As and −4.17 eV for O, in equilibrium with elemental Zn, solid LaZnAsO from the Materials Project, solid YZnAsO from the Materials Project, solid Zn₃As₂ from the Materials Project and solid Y₂O₃ from the Materials Project.", "In that growth, with the Fermi level at the conduction-band bottom, the formation energies, in the order in which the acceptors would pin it, are −1.08 eV for the Zn vacancy (2−), 0.51 eV for the La vacancy (3−), 0.54 eV for the Y vacancy (3−), 0.79 eV for the As vacancy (3−), 0.85 eV for Zn on As (3−), 1.49 eV for O on Zn (4−), 1.02 eV for the As vacancy (2−, spin 1/2), 1.11 eV for O on Zn (2−), 1.15 eV for Zn on As (2−, spin 1/2), 3.48 eV for O on La (5−), 1.42 eV for interstitial O (2−), 2.50 eV for O on La (3−), 5.09 eV for As on La (6−), 0.85 eV for Zn on La (−), 4.30 eV for O on Y (5−), 3.51 eV for O on La (4−, spin 1/2), 2.86 eV for interstitial As (3−), 3.99 eV for As on La (4−), 4.41 eV for O on Y (4−, spin 1/2), 3.46 eV for O on Y (3−), 1.26 eV for Zn on Y (−), 1.38 eV for the As vacancy (−), 5.73 eV for Y on As (4−), 3.11 eV for interstitial As (2−, spin 1/2), 1.59 eV for Zn on As (−), 5.54 eV for Y on As (3−, spin 1/2), 1.92 eV for interstitial As (−), 3.85 eV for As on Y (2−), 8.07 eV for La on As (4−), 4.46 eV for As on La (2−), 10.41 eV for Y on O (4−, spin 1/2), 5.51 eV for Y on As (2−, spin 1), 9.59 eV for Y on O (3−, spin 1), 6.50 eV for La on As (2−), 3.66 eV for As on La (−, spin 1/2), 3.78 eV for As on O (−), 4.56 eV for As on Y (−, spin 1/2), 9.31 eV for Y on O (2−, spin 1/2), 5.48 eV for Y on As (−, spin 1/2), 6.35 eV for La on As (−, spin 1/2), 8.95 eV for Y on O (−) and 10.85 eV for La on O (−). Where a defect costs more at a greater charge, by these energies it never takes that charge with the Fermi level in the gap. Around the Zn vacancy (2−), its 4 nearest As (at first 2.55 Å away) move about 0.05 Å outwards, and its 4 nearest Zn (at first 2.84 Å away) move about 0.2 Å inwards.", "The As vacancy (3+), the As vacancy (2+), interstitial As (2+), O on La (+), O on Y (+), O on Zn (4+), O on Zn (+), O on Zn (3+), As on La (2+), As on La (+), As on Y (2+), As on Y (+), As on Zn (3+), As on Zn (2+), La on As (6+), La on As (5+), Y on As (6+), Y on As (5+), Zn on O (4+), Zn on O (3+), Zn on As (5+), Zn on As (4+), O on La (−) and O on Y (−) are left out, since each doesn't hold that charge here, and takes electrons from the valence band or from distant atoms. As on La (3−), As on La (5−), As on Y (4−), As on Y (3−), La on O (3−), La on O (2−), La on As (3−), Zn on O (2−) and Zn on O (−) are left out, since each doesn't hold that charge here, and gives electrons to the conduction band or to distant atoms. Whether a defect holds a charge was tested only in PBEsol or r²SCAN, so a state that is left out might be held with the Fermi level between r²SCAN's band edge and HSE06's. The p-type limit lies beyond r²SCAN's own band edge, so such a state could pin the Fermi level sooner. A hole or an electron in a wide orbital that is made of a band's own states is taken to move with that band's edge from r²SCAN to HSE06. The formation energies above include that change, which is 0.44 eV for interstitial As (+), 0.42 eV for As on La (2−), 0.42 eV for La on O (−), 0.42 eV for La on As (4−), 0.21 eV for Y on O (3−, spin 1), 0.21 eV for Y on O (2−, spin 1/2) and 0.62 eV for Y on O (4−, spin 1/2)."]}, "run_times": {"this_property": ["Our DFT code, r²SCAN single point (8 atoms, 64 k-points): 22 s on 4 vCPUs (Intel Xeon).", "Our DFT code, HSE06 single point with band energies (8 atoms, 147 k-points, bands at 1 k-point): 1.8 min on 16 vCPUs (Intel Xeon).", "Our DFT code, r²SCAN single point with band energies (8 atoms, 128 k-points, bands at 4 k-points): 14 s on 4 vCPUs (Intel Xeon).", "Our DFT code, r²SCAN DFPT Γ-point phonons, permittivity and Born charges with their ground state (8 atoms, 144 k-points, 486-point k-mesh for the density and further k-points of its own for the field's response): 90 s on 16 vCPUs (Intel Xeon).", "pydefect, finite-size charge corrections, 324 runs: 1 to 4 s each on 4 vCPUs, summing to 9.8 min.", "Its runs, timed or not, include those on the perfect crystal, and any on an element, but not those behind its hull of competing phases."]}}